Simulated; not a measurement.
{"formula": "CaRh2O4", "space_group": "Fd-3m", "property": "band gap under pressure", "method": {"name": "r²SCAN, from cells of slightly less and more volume with the shape and atoms relaxed, at 0 K", "program": "dft", "known_error": "In our tests of r²SCAN on nine mostly stiff crystals without moments, the gap's dE/d ln V was on average 1.0 eV from the measured one and its dE/dP 7 meV per GPa, though a soft crystal's error per GPa can be many times that."}, "notes": ["The remaining notes are on the crystal's structure and ground state.", "In our tests on compounds of Rh, Ir, Pd, Pt or Au with oxygen or a halogen, the gap in r²SCAN was typically 30 to 50% narrower than HSE06's, which may itself be too wide."], "structure": {"origin_choice": 2, "cell": {"a": 8.869}, "sites": [["Ca", "8a", 0.125, 0.125, 0.125], ["Rh", "16d", 0.5, 0.5, 0.5], ["O", "32e", 0.2691, 0.2691, 0.2691]], "relaxed_in": "r²SCAN", "starting_structure": "a calculated one from the Open Quantum Materials Database"}, "values": {"gap_slope_with_pressure_meV_per_GPa": 8.7, "gap_slope_with_log_volume_eV": -1.53, "least_direct_gap_slope_with_log_volume_eV": -1.85, "hydrostatic_bulk_modulus_GPa": 175}, "ground_state": {"method": "r²SCAN", "program": "dft", "energy_above_hull_meV_per_atom": 67, "band_gap_eV": 1.62, "magnetic_order": "none"}, "notes_on_the_results": {"notes": ["With 2% less and more volume (steps of 0.02 in ln V), and the shape and atoms relaxed, the pressure changes by +3.66 and −3.34 GPa, which is a bulk modulus of 175 GPa.", "The r²SCAN gap changes by +31 meV when squeezed and by −30 meV when stretched, so dE/d ln V is −1.53 eV and dE/dP is 8.7 meV per GPa.", "The least direct gap changes by +37 meV when squeezed and by −37 meV when stretched, so its dE/d ln V is −1.85 eV and its dE/dP is 10.6 meV per GPa.", "The remaining notes are on the crystal's structure and ground state.", "The crystal lies 67 meV per atom above another structure of this formula, a measured one (COD 4000544) in space group Pnma."]}, "run_times": {"this_property": ["r²SCAN relaxation in a fixed cell, 3 runs (14 atoms, 6×6×6 k-mesh): from 9 s (1 step) to 16 s (3 steps) on 4 vCPUs (Intel Xeon), summing to 40 s.", "r²SCAN single point with band energies, 3 runs (14 atoms, 4×4×4 k-mesh, bands at 23 k-points): 9 s each on 4 vCPUs (Intel Xeon), summing to 27 s.", "Together these used 4.5 vCPU-minutes."]}}